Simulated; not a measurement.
{"formula": "AcNiIrO6", "space_group": "P312", "property": "electric field gradients and quadrupole couplings", "method": {"name": "r²SCAN+U (U = 2.4 eV on Ni)", "program": "our DFT code", "known_error": "In our tests on 74 crystals, none a known magnet or with a U, 83 quadrupole couplings lay typically 10% from the measured ones, but small ones can be far off, and in four salts with nearly degenerate d orbitals Fe's Mössbauer splittings were mostly 1.6 to 3 times too large."}, "notes": ["The gradients are for atoms at rest. Vzz is the tensor's principal value of largest size. A coupling is the size of eQVzz/h, for the isotope's tabulated quadrupole moment Q (Stone, IAEA, INDC(NDS)-0833, 2021). The gradients are calculated with harder PAW data than usual, which can change the gradients at elements other than Ir by about a tenth.", "Spin–orbit coupling is left out, which can move the gradients at and beside Ir. In our tests it moved some heavy elements' by next to nothing, and Bi's in Bi₂Se₃ by over half.", "The gradient at Ni and Ir is less sure than the known error says. In our repeats of gradients over 0.3 × 10²¹ V/m² that passed our other checks, our DFT code's and VASP's sizes differed by over a quarter at 17 of 48 sites of Ni and 12 of 44 of Ir, against 4% of all others.", "The remaining notes are on the crystal's structure and ground state.", "With spin–orbit coupling a gap in r²SCAN+U is usually too narrow, so it needn't be nearer the real one than the gap without.", "The magnetic orders were compared without spin–orbit coupling, which is strong on Ir, and can change which is lowest.", "r²SCAN+U can choose the wrong magnetic order, or give one to a crystal that really has none."], "caution": "Some of these results are doubtful; see the notes after them.", "structure": {"cell": {"a": 5.134, "c": 5.362}, "sites": [["Ni", "1a", 0, 0, 0], ["Ac", "1d", "1/3", "2/3", 0.5], ["Ir", "1e", "2/3", "1/3", 0], ["O", "6l", 0.3381, 0.0439, 0.7997]], "relaxed_in": "r²SCAN+U (U = 2.4 eV on Ni)", "starting_structure": "a calculated one from the Alexandria database"}, "values": {"sites": {"Ni": {"Vzz_1e21_V_per_m2": 6.28, "asymmetry": 0.09, "isotope": "61Ni", "quadrupole_coupling_size_MHz": 24.6, "highest_NQR_line_MHz": 12.3}, "Ac": {"Vzz_1e21_V_per_m2": -27.5, "asymmetry": 0.01}, "O": {"Vzz_1e21_V_per_m2": -7.05, "asymmetry": 0.71, "isotope": "17O", "quadrupole_coupling_size_MHz": 4.36, "highest_NQR_line_MHz": 1.21}}}, "ground_state": {"method": "r²SCAN+U", "program": "our DFT code", "energy_above_hull_meV_per_atom": 31, "magnetic_order": "antiferromagnetic"}, "notes_on_the_results": {"notes": ["By Löwdin's projections, Ir's d orbitals hold 6.55 electrons, and dxy + dx²−y² − (dxz + dyz)/2 − dz² is −0.04, with z along the axis of Vzz. These counts move charge from anions to cations, so they compare only between sites with like neighbours, and to about 0.03 electron. A positive imbalance makes Vzz more positive, but uneven p orbitals, which aren't counted, often outweigh it.", "The gradients are those of the magnetic state, whose order, uneven filling of the orbitals or slight distortion can give a site a gradient or an asymmetry that the structure's symmetry forbids. Where it makes a site's atoms differ, the largest is given. Vzz runs from −7.05 to +6.41 at O. An NQR line leaves out the hyperfine field of that order, which would split it.", "Where the asymmetry is near 1, Vzz's sign and axis say little.", "The remaining notes are on the crystal's structure and ground state.", "In its magnetic order, a distortion strains the crystal by up to 1.7% and shifts atoms by up to 0.06 Å, which is averaged out in the structure that is given.", "The electrons with a U may settle in several states, and this is the lowest that a search found in this cell.", "The crystal has moments on Ir, which has no U, and in our tests on such compounds the gap in r²SCAN+U was typically a third of HSE06's."]}, "run_times": {"this_property": ["Our DFT code, r²SCAN+U single point with electric field gradients (18 atoms, 192 k-points, spin-polarised, 800 eV cutoff): 3.6 min on 16 vCPUs (Intel Xeon).", "Our DFT code, r²SCAN+U single point (18 atoms, 192 k-points, spin-polarised): 2.7 min on 16 vCPUs (Intel Xeon).", "Together these used 1.7 vCPU-hours."]}}